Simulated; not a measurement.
{"formula": "AuIn2", "space_group": "Fm-3m", "property": "the thermal expansion, the Grüneisen parameter, and the volume and bulk modulus when warm", "method": {"name": "quasi-harmonic phonons, starting from the crystal as relaxed in r²SCAN", "program": "The DFT code; the learned potential PET-OMAD; the learned potential PET-MAD; the learned potential PET-OMat", "settings": {"functional": "PBEsol", "axes": false}, "run_in": "PBEsol", "by_quantity": ["bulk modulus: PBEsol, Reuss's bound at 300 K, on the crystal relaxed again in that", "Grüneisen parameter, linear thermal expansion: PBEsol, quasi-harmonic to first order, at 300 K, on the crystal relaxed again in that", "heat capacity: PBEsol, quasi-harmonic to first order, at constant pressure, with the electrons' part, if any, at 300 K, on the crystal relaxed again in that", "mean linear thermal expansion: PBEsol, quasi-harmonic to first order, on the crystal relaxed again in that"], "in_general": "Phonons at a few wavevectors are calculated with the crystal pulled and pushed, after relaxing it in the chosen functional. Grüneisen's relation gives the expansion, at the volume of 0 K. Further anharmonicity and magnetic disorder are left out. For 50 simple crystals at 300 K, PBEsol and r²SCAN were typically 5–10% off measurement, and one time in ten a quarter off (Adachi, 2009; Corruccini and Gniewek, 1961; others). The DFT code gives the forces and stresses. Our own scripts take the compliance and the phonons by finite differences, and sum over the modes. Learned potentials, on structures that they relaxed, usually guide the choice of wavevectors and swelling.", "caveats": ["Learned potentials only chose its wavevectors and screened its stability.", "Here the full approximation takes each frequency as a straight line in the strain. In our test on seven cubic crystals, a fifth to a third of its rise over the first-order value came from that simplification.", "This first-order formula was chosen here over the full quasi-harmonic one because it matched measured expansions better, and this crystal may have been among those compared."]}, "values": {"mean_linear_thermal_expansion_at_300_K_by_PBEsol_in_10⁻⁶/K": 17.2, "mean_linear_thermal_expansion_from_300_to_1000_K_by_PBEsol_in_10⁻⁶/K": 17.7, "mean_Grüneisen_parameter_at_300_K_by_PBEsol": 1.98, "thermal_pressure_coefficient_at_300_K_by_PBEsol_in_MPa/K": 3.47, "Reuss_bulk_modulus_at_300_K_by_PBEsol_in_GPa": "62.8 (and 68.4 at 0 K without vibrations)", "heat_capacity_at_constant_pressure_at_300_K_by_PBEsol_in_J/(K·mol_of_atoms)": 25.5, "volume_at_300_K_with_vibrations_by_PBEsol_in_Å³_per_atom": "23.68 (and 23.30 without them)", "mean_linear_thermal_expansion_at_300_K_in_the_full_quasi-harmonic_approximation_by_PBEsol_in_10⁻⁶/K": 19.6, "share_of_the_positive_part_of_the_expansion_at_300_K_that_modes_with_a_negative_Grüneisen_parameter_cancel_by_PBEsol_in_%": 0}, "structure": {"cell": {"a": 6.571}, "sites": [["Au", "4a", 0, 0, 0], ["In", "8c", 0.25, 0.25, 0.25]], "relaxed_in": "r²SCAN", "starting_structure": "a measured one from the Crystallography Open Database"}, "notes_on_the_results": {"notes": ["Thermal expansion, quasi-harmonic to first order, in the DFT code with PBEsol, after relaxing the crystal again in that method, to 23.30 Å³ per atom. The phonons are frozen waves at 2 special wavevectors, in supercells of up to 12 atoms, with the crystal pulled and pushed by up to 0.8%. The wavevectors were chosen by the learned potentials PET-OMAD and PET-MAD, which give 21.3 and 20.5 × 10⁻⁶/K for the mean coefficient, on structures that the potentials relaxed and DFT didn't. In our tests such a set typically missed a denser one's mean coefficient by 1%, and one time in ten by 4%.", "At 300 K the mean linear coefficient is 17.2 × 10⁻⁶/K. The mean coefficient is 14.4 at 100 K, 16.7 at 200 K, 17.4 at 400 K, 17.6 at 500 K, 17.7 at 700 K and 17.9 at 1000 K, and averages 17.7 from 300 to 1000 K. By 1300 K its mean length has changed by over 1.7%, beyond which this first-order theory isn't trusted. At face value, and if the crystal stays solid, it gives 18.1 at 1300 K. The modes and the stiffness are kept as at 0 K, so a real crystal's coefficient usually rises further when hot.", "At 300 K the coefficient is the mean Grüneisen parameter, 1.98, times the heat capacity, 1.75 J/(K cm³), over three times the bulk modulus, 67.1 GPa by Reuss's bound, all at the volume that zero-point motion gives at 0 K. The first two multiply to the thermal pressure coefficient, by which the pressure rises at fixed volume: 3.47 MPa/K. The full quasi-harmonic approximation, which lets the crystal soften as it swells, gives 19.6 × 10⁻⁶/K, which is no surer. Here the full approximation takes each frequency as a straight line in the strain. In our test on seven cubic crystals, a fifth to a third of its rise over the first-order value came from that simplification.", "The lowest third of the modes, at 52 cm⁻¹ on average and with 61% of their kinetic energy on Au, have a Grüneisen parameter of 1.26, and add 3.7 × 10⁻⁶/K to the mean coefficient. For the middle third (97 cm⁻¹, 86% on In) those are 2.42 and 7.0, and for the highest (137 cm⁻¹, 74% on In) 2.27 and 6.4. In our test, a finer set of wavevectors typically moved such a parameter by under 0.1, but by up to 0.4, and a frequency by up to 6%. The electrons add 0.1 × 10⁻⁶/K to the mean coefficient. No mode at these wavevectors has a negative Grüneisen parameter.", "Zero-point motion changes the static crystal's volume by +0.39%, and warming to 300 K by a further +1.23%, which makes 23.68 Å³ per atom. That takes the bulk modulus from the static crystal's 68.4 GPa to 62.8. The heat capacity at 300 K is 24.7 J/(K·mol of atoms) at constant volume, and 25.5 at constant pressure. Of each, 0.2 is the electrons'.", "The calculated modes' frequencies follow, in cm⁻¹ at the volume of 0 K, with each one's Grüneisen parameter under an even pressure in brackets. At q = (1/4, 1/4, 1/4), which stands for 25.0% of the zone: 2 × 26 (0.44), 62 (1.81), 100 (2.21), 2 × 107 (2.18), 2 × 128 (2.40), 131 (2.28). At q = (3/4, 1/4, 1/4), which stands for 75.0% of the zone: 44 (0.68), 54 (1.59), 74 (1.88), 86 (2.58), 89 (2.41), 109 (2.49), 135 (2.09), 141 (2.32), 142 (2.32). Here q is in the reciprocal axes of the conventional cell.", "In DFT the crystal is stable at the wavevectors that were calculated, near the volume that zero-point motion gives it, and hasn't been tested elsewhere. The electrons are smeared by 0.25 eV, which can hide an instability that comes from states near the Fermi level. The crystal is stable throughout the zone in the learned potentials PET-OMAD, PET-MAD and PET-OMat, on structures that the potentials relaxed and DFT didn't. Left out are defects, melting and other changes of phase, and any anharmonicity beyond the modes' shift with strain."], "on_the_method": {"caveats": ["The wavevectors were chosen by the learned potentials PET-OMAD and PET-MAD, which give 21.3 and 20.5 × 10⁻⁶/K for the mean coefficient, on structures that the potentials relaxed and DFT didn't. In our tests such a set typically missed a denser one's mean coefficient by 1%, and one time in ten by 4%.", "For the middle third (97 cm⁻¹, 86% on In) those are 2.42 and 7.0, and for the highest (137 cm⁻¹, 74% on In) 2.27 and 6.4. In our test, a finer set of wavevectors typically moved such a parameter by under 0.1, but by up to 0.4, and a frequency by up to 6%."]}}, "run_times": {"this_calculation": ["PBEsol single point, 17 runs: from 1 s (3 atoms, 5×5×5 k-mesh) to 22 s (12 atoms, 112 k-points) on 4 vCPUs, summing to 3.5 min.", "PBEsol relaxation, 2 runs (3 atoms): 3 s (8×8×8 k-mesh, 5 steps) and 8 s (15×15×15 k-mesh, 4 steps) on 4 vCPUs (AMD EPYC).", "The learned potential PET-OMAD, relaxation, and quasi-harmonic phonons in supercells (3-atom unit cell): 36 s on 4 vCPUs (Intel Xeon).", "The learned potential PET-MAD, relaxation, and quasi-harmonic phonons in supercells (3-atom unit cell): 30 s on 4 vCPUs (Intel Xeon).", "The learned potential PET-OMat, relaxation, and quasi-harmonic phonons in supercells (3-atom unit cell): 27 s on 4 vCPUs (Intel Xeon).", "Together these used 21 vCPU-minutes."]}}